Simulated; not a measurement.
{"formula": "MgPt5As", "space_group": "P4/mmm", "property": "Raman spectrum", "method": {"name": "harmonic modes at Γ, from force constants by perturbation theory in r²SCAN", "program": "The DFT code, with our own scripts for the modes and their symmetries", "known_error": "In our tests on 8 metals, half of 23 measured Raman lines were met within 2.1%, but three were 13 to 15% off."}, "notes": ["The lines' areas aren't calculated.", "The k-points can move a metal's low modes far: in our tests a denser mesh raised one by half in one metal, and made a large imaginary one real in another.", "The values leave out spin–orbit coupling."], "caution": "Some of these results are doubtful; see the notes after them.", "values": {"lines_allowed_by_symmetry": 4, "strongest_line_cm-1": null, "strongest_line_percent_of_area": null, "strongest_line_efficiency_1e-9_per_cm_per_sr": null, "total_efficiency_1e-9_per_cm_per_sr": null, "lines": [{"frequency_cm-1": 73, "symmetry": "Eg", "kinetic_energy_and_motion": "Pt 100%"}, {"frequency_cm-1": 109, "symmetry": "B1g", "kinetic_energy_and_motion": "Pt 100%"}, {"frequency_cm-1": 117, "symmetry": "A1g", "kinetic_energy_and_motion": "Pt 100%"}, {"frequency_cm-1": 168, "symmetry": "Eg", "kinetic_energy_and_motion": "Pt 100%"}], "optical_modes_by_where_symmetry_allows_them": {"Raman": "A1g + B1g + 2Eg", "infrared": "3A2u + 4Eu", "neither Raman nor infrared": "B2u"}}, "structure": {"cell": {"a": 3.948, "c": 7.126}, "sites": [["Mg", "1a", 0, 0, 0], ["Pt", "1c", 0.5, 0.5, 0], ["Pt", "4i", 0, 0.5, 0.2793], ["As", "1d", 0.5, 0.5, 0.5]], "relaxed_in": "r²SCAN", "starting_structure": "a calculated one from the Materials Project"}, "ground_state": {"method": "r²SCAN", "program": "dft", "energy_above_hull_meV_per_atom": 0, "magnetic_order": "none"}, "notes_on_the_results": {"notes": ["In r²SCAN the crystal has no gap, so any laser would be in resonance.", "A separate calculation of its harmonic spectrum, by frozen waves, found no imaginary mode at its own wavevectors."]}, "run_times": {"this_property": ["r²SCAN DFPT Γ-point phonons with their ground state (7 atoms, 810 k-points): 7.4 min on 16 vCPUs (AMD EPYC)."]}}